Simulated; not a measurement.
{"formula": "V3MoRu2", "space_group": "Cmmm", "property": "Mössbauer parameters", "of": {"nucleus": "99Ru"}, "method": {"name": "r²SCAN", "program": "dft", "known_error": "In our tests its isomer shifts missed 11 measured ones by 0.06 mm/s on average, of a range of 1.9."}, "notes": ["The parameters are for atoms at rest. Velocities are for the γ ray of 89.4 keV. The coupling is eQVzz, for the excited level's tabulated quadrupole moment Q of +231 mb (Stone, IAEA, INDC(NDS)-0833, 2021). A site's number counts its element's sites in the structure's order.", "The isomer shift is against Ru metal, from the density at the nucleus by a straight line that is fitted to the measured shifts of 11 sites. Four of those are complex ions, which we calculated in salts of our own choice. We haven't compared this nucleus's calculated couplings with measured ones."], "structure": {"cell": {"a": 4.252, "b": 12.767, "c": 6.022}, "sites": [["V", "4k", 0, 0, 0.247], ["V", "8n", 0, 0.3322, 0.2467], ["Mo", "4i", 0, 0.1651, 0], ["Ru", "2b", 0.5, 0, 0], ["Ru", "2c", 0.5, 0, 0.5], ["Ru", "4j", 0, 0.1659, 0.5]], "relaxed_in": "r²SCAN", "starting_structure": "a calculated one from the Alexandria database"}, "values": {"sites": {"Ru1": {"isomer_shift_mm_per_s": 0.17, "quadrupole_coupling_mm_per_s": 0.48, "Vzz_1e21_V_per_m2": 6.15, "asymmetry": 0.02, "Vzz_axis": "along c"}, "Ru2": {"isomer_shift_mm_per_s": 0.02, "quadrupole_coupling_mm_per_s": 0.1, "Vzz_1e21_V_per_m2": 1.34, "asymmetry": 0.39, "Vzz_axis": "along c"}, "Ru3": {"isomer_shift_mm_per_s": 0.08, "quadrupole_coupling_mm_per_s": -0.44, "Vzz_1e21_V_per_m2": -5.65, "asymmetry": 0.08, "Vzz_axis": "along c"}}, "mean_isomer_shift_mm_per_s": 0.08}, "ground_state": {"method": "r²SCAN", "program": "dft", "energy_above_hull_meV_per_atom": 6, "magnetic_order": "none"}, "notes_on_the_results": {"notes": ["By Löwdin's projections, Ru1's d orbitals hold 7.30 electrons, and dxy + dx²−y² − (dxz + dyz)/2 − dz² is +0.02, with z along the axis of Vzz; Ru2's d orbitals hold 7.36 electrons, and dxy + dx²−y² − (dxz + dyz)/2 − dz² is +0.03, with z along the axis of Vzz; Ru3's d orbitals hold 7.33 electrons, and dxy + dx²−y² − (dxz + dyz)/2 − dz² is −0.02, with z along the axis of Vzz. These counts move charge from anions to cations, so they compare only between sites with like neighbours, and to about 0.03 electron. A positive imbalance makes Vzz more positive, but uneven p orbitals, which aren't counted, often outweigh it."]}, "run_times": {"this_property": ["r²SCAN single point with electric field gradients (12 atoms, 1,152 k-points): 15 s on 16 vCPUs (AMD EPYC).", "r²SCAN single point with electric field gradients (12 atoms, 540 k-points): 56 s on 4 vCPUs (AMD EPYC).", "r²SCAN single point (12 atoms, 540 k-points): 91 s on 4 vCPUs (AMD EPYC).", "Together these used 14 vCPU-minutes."]}}